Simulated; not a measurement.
{"formula": "Sr2CaBi2", "space_group": "P-3m1", "property": "surface energy and band edges", "of": {"face": "(0 0 0 1)", "termination": "Sr, with Bi at 0.76 Å beneath it as cut"}, "method": {"name": "r²SCAN+rVV10 on a slab, with HSE06 for the band edges that are marked so", "program": "dft", "known_error": "In our tests on ten faces, ionisation energies were on average 0.4 eV off in HSE06 and 0.8 in r²SCAN, and up to 1.1 and 1.7 too low (MgO), and seven faces' affinities 0.3 and 0.4 eV off on average, and up to 0.9 and 1.2; the surface energy is untested."}, "notes": ["The cut breaks 7.5 Sr–Bi (3.46 Å) bonds per nm², besides 11.2 Sr–Sr (4.19 Å) contacts, for the two new faces together.", "The slab is bare and stoichiometric. A learned potential (PET-OMat) chose its cut and starting positions, from which r²SCAN+rVV10 relaxed it, with its middle held. A reconstruction may have been missed.", "The remaining notes are on the crystal's structure and ground state.", "The ground state's two gaps alone don't show whether spin–orbit coupling has inverted the bands.", "Without spin–orbit coupling, the gap in r²SCAN+rVV10 of a compound of Pb, Bi or Po can be far wider than the real one, as it is in PbTe and Bi₂Te₃.", "With spin–orbit coupling a gap in r²SCAN+rVV10 is usually too narrow, unless the bands are inverted, so it needn't be nearer the real one than the gap without."], "caution": "Some of these results are doubtful; see the notes after them.", "structure": {"cell": {"a": 5.554, "c": 7.14}, "sites": [["Sr", "2d", "1/3", "2/3", 0.3107], ["Ca", "1a", 0, 0, 0], ["Bi", "2d", "1/3", "2/3", 0.7955]], "relaxed_in": "r²SCAN+rVV10", "starting_structure": "a guess, made by putting other elements into another crystal's structure, and relaxing or resizing it with learned potentials", "slab": {"atoms": 15, "thickness_A": 21.4, "surface_cell": {"a": 5.55, "b": 5.55, "gamma": 120.0}}}, "values": {"surface_energy_J_per_m2": 0.45, "ionisation_energy_eV": 2.91, "electron_affinity_eV": 2.39, "ionisation_energy_hse06_eV": 2.94, "electron_affinity_hse06_eV": 2.43, "gap_at_face_eV": 0.53, "tensile_surface_stress_averaged_over_directions_N_per_m": 0.4, "outer_atoms_move_out_from_slab_middle_A": {"Sr": -0.12}}, "ground_state": {"method": "r²SCAN+rVV10", "program": "dft", "energy_above_hull_meV_per_atom": 64, "magnetic_order": "none"}, "notes_on_the_results": {"notes": ["The values leave out spin–orbit coupling, which takes the crystal's gap from 0.53 to 0.36 eV, and can move both band edges. If it inverts the bands, the real face may have states that cross the gap."]}, "run_times": {"this_property": ["The learned potential PET-OMat, first guess at the structure, which DFT may not use (5 atoms): 8 s on 4 vCPUs (AMD EPYC).", "The learned potential PET-OMat, screening and relaxations of candidate slabs, 3 runs (at most 128 atoms): from 22 s (1 face) to 1.8 min (13 faces) on 16 vCPUs, summing to 2.6 min.", "r²SCAN+rVV10 relaxation in a fixed cell (10 atoms, 16 k-points, cell with vacuum, 4 steps): 12 s on 4 vCPUs (AMD EPYC).", "r²SCAN+rVV10 relaxation in a fixed cell, 5 runs (cell with vacuum): from 6 s (15 atoms, 16 k-points, 2 steps) to 49 s (50 atoms, 8 k-points, 4 steps) on 16 vCPUs (AMD EPYC), summing to 2.2 min.", "r²SCAN+rVV10 single point, 7 runs: from 5 s (5 atoms, 180 k-points) to 21 s (20 atoms, 9 k-points, cell with vacuum) on 4 vCPUs (AMD EPYC), summing to 82 s.", "r²SCAN+rVV10 single point, 5 runs (cell with vacuum): from 8 s (30 atoms, 6 k-points) to 67 s (50 atoms, 12 k-points) on 16 vCPUs, summing to 2.5 min.", "r²SCAN+rVV10 single point with band energies, 3 runs (cell with vacuum): from 9 s (15 atoms, 36 k-points, bands at 12 k-points) to 2.6 min (50 atoms, 12 k-points, bands at 17 k-points) on 16 vCPUs, summing to 4.3 min.", "r²SCAN+rVV10 single point with band energies, 2 runs (5 atoms, bands at 1 k-point): 5 s (100 k-points) and 5 s (108 k-points) on 4 vCPUs (AMD EPYC).", "HSE06 single point with band energies (5 atoms, 100 k-points, bands at 2 k-points): 13 s on 16 vCPUs (AMD EPYC).", "HSE06 single point, 3 runs (cell with vacuum): from 18 s (10 atoms, 9 k-points) to 84 s (30 atoms, 6 k-points) on 16 vCPUs, summing to 3.0 min.", "Together these used 4.1 vCPU-hours.", "These runs were for 3 cuts of its faces together."]}}